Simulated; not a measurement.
{"formula": "CuPtO4", "space_group": "P2_1/c", "property": "magnetic ground state among collinear orders", "method": {"name": "r²SCAN+U (U = 3 eV on Cu)", "program": "dft", "known_error": "It can choose the wrong order, or give one to a crystal that really has none, and on three antiferromagnets of divalent Cu in our tests, r²SCAN with a U made the strongest coupling 1.3 to 1.9 times the measured one. Its competing phases and elements may have used any of our builds. Put on one zero, their energies agreed within 0.13 meV per atom in nine of ten, but about one magnetic run in fifty ended in another state."}, "notes": ["The moments are spins alone, and a site's is that within a sphere whose radius is about 0.4 of its atom's shortest bond.", "A label such as O1 counts that element's sites, in the structure's order.", "The values with spin–orbit coupling rest on a further run, with no atom moved and the spins started along c. All the others leave it out.", "The magnetic orders were compared without spin–orbit coupling, which is strong on Pt, and can change which is lowest."], "caution": "Some of these results are doubtful; see the notes after them.", "structure": {"cell": {"a": 5.552, "b": 4.368, "c": 5.539, "beta": 113.09}, "sites": [["Cu", "2a", 0, 0, 0], ["Pt", "2d", 0.5, 0, 0.5], ["O", "4e", 0.1745, 0.224, 0.3343], ["O", "4e", 0.3265, 0.7429, 0.6748]], "relaxed_in": "r²SCAN+U (U = 3 eV on Cu)", "starting_structure": "a calculated one from the Alexandria database"}, "values": {"magnetic_order": "ferromagnetic", "kind_of_order_is_decided_in_this_method": true, "net_moment_μB_per_formula_unit": 2.95, "magnetisation_T": 0.56, "site_moments_μB": {"Cu": 0.94, "Pt": 0.32, "O1": 0.51, "O2": 0.25}, "spin_polarisation_at_fermi_level_percent": -54, "with_spin_orbit": {"sizes_of_spin_moments_μB": {"Cu": 0.93, "Pt": 0.29, "O": {"from": 0.24, "to": 0.5}}, "net_spin_moment_μB_per_formula_unit": 2.85}, "without_it_on_the_same_k_points": {"sizes_of_spin_moments_μB": {"Cu": 0.94, "Pt": 0.32, "O": {"from": 0.25, "to": 0.51}}, "net_spin_moment_μB_per_formula_unit": 2.96}, "list_of_orders": [{"order": "parallel spins", "energy_meV_per_magnetic_atom": 0}, {"order": "spins opposed in half of the Cu–Cu pairs at 3.53 Å, all at 4.37 Å and all at 5.55 Å", "energy_meV_per_magnetic_atom": 23}, {"order": "spins opposed in half of the Cu–Cu pairs at 3.53 Å, none at 4.37 Å and half at 5.55 Å", "energy_meV_per_magnetic_atom": 23}, {"order": "spins opposed in all of the Cu–Cu pairs at 3.53 Å, none at 4.37 Å and half at 5.55 Å", "energy_meV_per_magnetic_atom": 26}]}, "ground_state": {"method": "r²SCAN+U", "program": "dft", "energy_above_hull_meV_per_atom": 112}, "notes_on_the_results": {"notes": ["By their coarse meshes of k-points, the list's energies can be several meV off.", "The polarisation is averaged over about 0.1 eV, and is negative since it favours the minority spin.", "This is the lowest state found from 24 collinear starts. The list's distances and energies, per Cu, are from rougher runs with fewer k-points, on the structure relaxed from parallel spins. With the two compared states relaxed and with the full k-points, the best other state lies 11.1 meV per Cu higher. The list leaves out further states, from +28 up.", "The electrons with a U may settle in several states, and this is the lowest that a search found in this cell.", "It isn't a half-metal: the majority spin has a gap of 1.52 eV, but the Fermi level lies 0.20 eV below it.", "The crystal comes out as a metal with its U, which suits insulators: a U favours moments, and an order of charges or orbitals that would open a gap can be missed."]}}